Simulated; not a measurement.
{"formula": "ZnV2O6", "space_group": "Pbcn", "property": "surface energy and band edges", "of": {"face": "(3 1 0)", "termination": "3 O, with ZnV2 at 0.26 Å beneath it as cut"}, "method": {"name": "r²SCAN on a slab, with HSE06 for the band edges that are marked so", "program": "dft", "known_error": "In our tests on ten faces, ionisation energies were on average 0.4 eV off in HSE06 and 0.8 in r²SCAN, and up to 1.1 and 1.7 too low (MgO), and seven faces' affinities 0.3 and 0.4 eV off on average, and up to 0.9 and 1.2; the surface energy is untested."}, "notes": ["The band edges are the crystal's own, and leave out the face's states in the gap.", "The cut breaks 15.5 V–O (1.76 to 2.25 Å) and 7.8 Zn–O (2.05 to 2.20 Å) bonds per nm², for the two new faces together.", "The slab is bare and stoichiometric. A learned potential (PET-OMat) chose its cut and starting positions, from which r²SCAN relaxed it, with its middle held. A reconstruction may have been missed.", "The remaining notes are on the crystal's structure and ground state.", "In our tests on thirteen oxides of pentavalent V, the gap in r²SCAN was from 13% narrower than the measured one to 30% wider, and more often wider."], "caution": "Some of these results are doubtful; see the notes after them.", "structure": {"cell": {"a": 13.515, "b": 5.589, "c": 4.778}, "sites": [["Zn", "4c", 0, 0.188, 0.25], ["V", "8d", 0.1627, 0.3158, 0.7464], ["O", "8d", 0.0837, 0.1247, 0.5988], ["O", "8d", 0.0984, 0.3997, 0.0516], ["O", "8d", 0.2467, 0.3644, 0.4046]], "relaxed_in": "r²SCAN", "starting_structure": "a calculated one from the Materials Cloud three-dimensional crystals database, as copied in the data set Massive Atomic Diversity", "slab": {"atoms": 180, "thickness_A": 17.5, "surface_cell": {"a": 4.78, "b": 21.54, "gamma": 90.0}}}, "values": {"surface_energy_J_per_m2": 0.59, "ionisation_energy_eV": 8.63, "electron_affinity_eV": 6.18, "ionisation_energy_hse06_eV": 9.34, "electron_affinity_hse06_eV": 5.83, "gap_at_face_eV": 1.98, "filled_surface_states_above_valence_top_eV": 0.47, "tensile_surface_stress_averaged_over_directions_N_per_m": -0.9, "outer_atoms_move_out_from_slab_middle_A": {"O": {"least": 0.34, "greatest": 0.84}}}, "ground_state": {"method": "r²SCAN", "program": "dft", "energy_above_hull_meV_per_atom": 11, "magnetic_order": "none"}, "notes_on_the_results": {"notes": ["Relaxing moves O atoms by up to 1.5 Å, so the values are of a face that has rearranged, and may no longer end as it was cut.", "The remaining notes are on the crystal's structure and ground state.", "Another structure of this formula, one from the Materials Project in space group C2/m, lies 6 meV per atom below the crystal."]}, "run_times": {"this_property": ["The learned potential PET-OMat, first guess at the structure, which DFT may not use (36 atoms): 12 s on 4 vCPUs (AMD EPYC).", "The learned potential PET-OMat, screening and relaxations of candidate slabs, 4 runs: from 3.8 min (at most 128 atoms, 1 face) to 14 min (at most 128 atoms, 10 faces) on 16 vCPUs (AMD EPYC), summing to 29 min.", "r²SCAN relaxation in a fixed cell, 2 runs (cell with vacuum): 50 s (72 atoms, 8 k-points, 7 steps) and 69 s (108 atoms, 4 k-points, 8 steps) on 16 vCPUs (AMD EPYC).", "r²SCAN single point, 2 runs (cell with vacuum): 21 s (72 atoms, 10 k-points) and 37 s (108 atoms, 5 k-points) on 16 vCPUs.", "r²SCAN single point, 2 runs (36 atoms): 11 s (35 k-points) and 16 s (50 k-points) on 4 vCPUs (Intel Xeon 6975P-C).", "r²SCAN relaxation in a fixed cell, 6 runs (cell with vacuum): from 40 s (72 atoms, 8 k-points, 8 steps) to 99 s (180 atoms, 4 k-points, 8 steps) on 16 vCPUs, summing to 7.4 min.", "r²SCAN single point, 8 runs (cell with vacuum): from 11 s (72 atoms, 3 k-points) to 63 s (180 atoms, 5 k-points) on 16 vCPUs, summing to 4.4 min.", "r²SCAN single point, 3 runs: from 26 s (72 atoms, 3 k-points, cell with vacuum) to 28 s (36 atoms, 50 k-points) on 4 vCPUs (AMD EPYC), summing to 81 s.", "r²SCAN single point with band energies, 4 runs (cell with vacuum): from 67 s (108 atoms, 10 k-points, bands at 22 k-points) to 2.7 min (180 atoms, 5 k-points, bands at 13 k-points) on 16 vCPUs (AMD EPYC), summing to 6.7 min.", "r²SCAN single point with band energies, 2 runs (36 atoms, bands at 1 k-point): 25 s (24 k-points) and 26 s (30 k-points) on 4 vCPUs (AMD EPYC).", "HSE06 single point with band energies (36 atoms, 24 k-points, bands at 6 k-points): 51 s on 16 vCPUs (AMD EPYC).", "HSE06 single point, 4 runs (3 k-points, cell with vacuum): from 54 s (72 atoms) to 3.4 min (108 atoms) on 16 vCPUs (AMD EPYC), summing to 6.4 min.", "Together these used 16 vCPU-hours.", "These runs were for 4 cuts of its faces together."]}}